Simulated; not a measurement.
{"formula": "TlH2I", "space_group": "Pmmn", "property": "refractive index and optical absorption", "method": {"name": "r²SCAN with spin–orbit coupling, by independent particles, with the shift that would give HSE06's gap without the coupling, and without excitons, local fields or phonons", "program": "dft", "known_error": "In our tests it missed 15 measured gaps of compounds of Tl, Pb or Bi by 0.4 eV on average, mostly too low, and eight refractive indices were 4% too high."}, "notes": ["Each transition is smeared by 0.1 eV, which limits how well an onset is placed.", "Local fields would lower the index and the absorption most for light polarised perpendicular to its layers. In our tests on four layered semiconductors, that index less the one within the layers was 0.2 to 0.6 too high, so a large birefringence may be half the real one, and a small one many times too small or of the wrong sign.", "In our tests on five halides of Tl or Pb, HSE06's gap with the coupling was 0.4 to 1.0 eV narrower than the measured one.", "The remaining notes are on the crystal's structure and ground state.", "Without spin–orbit coupling, the gap in r²SCAN+rVV10 of a halide of Tl or Pb is typically about 10% too narrow.", "With spin–orbit coupling a gap in r²SCAN+rVV10 is usually too narrow, so it needn't be nearer the real one than the gap without."], "structure": {"origin_choice": 2, "cell": {"a": 4.874, "b": 4.888, "c": 8.348}, "sites": [["Tl", "2a", 0.25, 0.25, 0.2181], ["H", "4f", 0.6733, 0.25, 0.5105], ["I", "2a", 0.25, 0.25, 0.8268]], "relaxed_in": "r²SCAN+rVV10", "starting_structure": "a calculated one from the Alexandria database"}, "values": {"refractive_index_at_long_wavelengths": 2.26, "electronic_permittivity": 5.1, "refractive_index_at_589_nm": 2.45, "refractive_index_at_589_nm_by_polarisation": {"along a": 2.56, "along b": 2.53, "along c": 2.26}, "birefringence_at_long_wavelengths": 0.203, "birefringence_at_589_nm": 0.302, "abbe_number": 7.6, "onset_of_direct_absorption_at_1_per_μm_eV": 3.07, "onset_above_band_gap_eV": 0.02, "onset_of_direct_absorption_at_10_per_μm_eV": 3.18, "direct_absorption_at_589_nm_per_μm": 0, "efficiency_of_an_ideal_solar_cell_0.5_μm_thick_by_direct_absorption_percent": 3.7}, "ground_state": {"method": "r²SCAN+rVV10", "program": "dft", "energy_above_hull_meV_per_atom": 29, "magnetic_order": "none"}, "notes_on_the_results": {"notes": ["Every transition is moved up by 0.29 eV, which without the coupling would make the least direct gap 3.61 eV, as in HSE06. The coupling narrows r²SCAN's least direct gap by 0.54 eV, to 2.78 eV, which the shift makes 3.07 eV. It narrows r²SCAN's band gap by 0.51 eV, and the same change turns the 3.56 eV in HSE06 into 3.05 eV.", "Some polarisation reaches 1 per μm at 3.07 eV, and at 3.18 eV all of them do, a spread of 0.11 eV. By axis, it is first reached at 3.07 eV along a, 3.07 eV along b and 3.18 eV along c.", "Up to 10 eV, the mean ε₂, smoothed by 0.1 eV, has peaks of 7.7 at 4.0 eV and 3.7 at 8.2 eV.", "Sunlight (AM1.5G) offers 1.6 mA/cm² above the band gap of 3.05 eV, of which a film 500 nm thick on a mirror, with no reflection at its front, absorbs 1.5. With only the radiative loss of a perfect absorber with that gap, a film's efficiency would be 3.7%.", "Without the coupling, by the same functional and shift, absorption would reach 1 per μm at 3.61 eV, which is 0.05 eV above its band gap of 3.56 eV; the spread between polarisations would be 0.17 eV; the index at 589 nm would be 2.34; the Abbe number would be 11.2; a film's efficiency would be 0.8%."]}, "run_times": {"this_property": ["r²SCAN single point, 2 runs (8 atoms): 6 s (48 k-points) and 21 s (192 k-points) on 4 vCPUs (Intel Xeon).", "r²SCAN single point with band energies, 4 runs (8 atoms, 48 k-points): from 9 s (bands at 24 k-points) to 18 s (bands at 89 k-points) on 4 vCPUs (Intel Xeon), summing to 48 s.", "HSE06 single point with band energies (8 atoms, 32 k-points, bands at 6 k-points): 13 s on 16 vCPUs (Intel Xeon).", "r²SCAN+SOC single point with band energies (8 atoms, 48 k-points, with a search for the band edges over many further k-points): 9 s on 16 vCPUs (Intel Xeon).", "r²SCAN+SOC single point with independent-particle optics (8 atoms, 72 k-points, 4,608-point k-mesh for the optics, 138 bands): 4.7 min on 16 vCPUs (Intel Xeon).", "r²SCAN single point with independent-particle optics (8 atoms, 72 k-points, 4,608-point k-mesh for the optics, 69 bands): 46 s on 16 vCPUs (Intel Xeon).", "r²SCAN single point with independent-particle optics (8 atoms, 90 k-points, 45-point k-mesh for the optics, 69 bands, k·p interpolation between the k-points): 53 s on 4 vCPUs (Intel Xeon).", "Together these used 1.7 vCPU-hours."]}}